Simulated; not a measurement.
{"subject": "Segregation of Mn to the coincidence interface of Rh(111) with two sheets of graphene", "series": ["Guests at the coincidence interface of Rh(111) with two sheets of graphene, in which the guest changes", "Mn at the interfaces of Rh (fcc), in which the other material or the faces that meet changes"], "method": "Plane-wave PAW r²SCAN+rVV10, at a cutoff of 480 eV, with no spin–orbit coupling, zero-point energy or entropy. The periodic cell has 155 sites and one guest for every 0.81 nm² of the interface, 9.7 Å from its images. Its size is fixed, and its second interface, whose atoms are held, is 15.8 Å away across the Rh. The learned potential PET-OMAT proposed forms at the interface from 25 starts. r²SCAN+rVV10 relaxed 10 of those forms, mostly the likeliest to be lowest. The perfect crystal, in a cell of 108 sites, was searched likewise. The starts had the guest both on sites and in holes, and an atom that it replaces goes to the perfect crystal. A guest beside a vacancy wasn't tried, and a large one may lie lower there. Nor was it tried on the sites of the C or inside that, where it may lie lower. Relaxations ran to 0.015 eV/Å, looser than the program's default, on 6 k-points with a Gaussian smearing of 0.25 eV. Each energy is a single point on 35 k-points, at a smearing of 0.15 eV, with a search for lower electronic states, extrapolated to no smearing. In those the program solves a few k-points and interpolates to the rest, which isn't its default, and the search's trials take a coarser mesh. The other cells' meshes are about as dense. The other methods are such single points on r²SCAN+rVV10's lowest structures, scaled to their own volume of Rh: rev-vdW-DF2 (390 eV, lengths × 1.0064) and RPBE+D4 (390 eV, lengths × 0.995). Neighbours are an element's atoms up to 1.25 times as far as its nearest. A segregation energy is a form's energy less that of the guest's lowest form in the perfect crystal, so a negative one means that the interface binds it. Whether the guest would dissolve or precipitate isn't tested.", "known_errors": "In our tests on 6 cases at interfaces, twice the area moved the lowest segregation energy by 0.04 eV on average (8% of the mean size, and at most 0.11 eV), and the change in the work of separation by 0.07 eV on average (8% of the mean size, and at most 0.18 eV). Harder searches on other potentials found a form over 0.05 eV lower, in the bulk or at the interface, in none of 20 random cases, and on the faces in 4 of 20. None of those tests had a compound wire or SiO2. ", "lab_check": "Too few measurements could be compared to pass or fail our segregation energies at interfaces. Against the only one, a loosely measured enthalpy at Al's interface with Al₂O₃, r²SCAN bound the guest too weakly, by 57% of the measured size.", "clean_interface": {"method": "r²SCAN+rVV10", "surface_cells_of_wire_and_partner": [13, 16], "angle_between_their_shortest_lattice_vectors_deg": 13.9, "wire_strain_percent": 0, "partner_principal_strains_percent": [-1.6, -1.6], "wire_thickness_A": 15.8, "partner_thickness_A": 6.4, "wire_atoms_in_a_full_layer": 13, "wire_atoms_added_at_the_interface": 0, "wires_outer_layers": [{"atoms": 13, "spacing_from_the_partners_first_layer_A": 3.16}], "pairs_across_the_interface": {"Rh-C": {"shortest_A": 2.91}}, "work_of_separation_J_m2": 0.61, "work_of_parting_one_layer_within_the_wire_J_m2": 5.23, "found_by": "learned potentials' searches over translations and the number of the wire's atoms, with the lowest forms relaxed in r²SCAN+rVV10. The orientation and termination were chosen, and the interface was kept sharp."}, "doubts": ["Some of these results are doubtful; see the notes after them."], "in_the_perfect_crystal": [{"form": "in place of Rh", "r²SCAN+rVV10": {"site_without_the_guest": {"neighbours": "12 Rh at a mean 2.68 Å", "Voronoi_volume_A3": 13.6}, "guest_to_neighbours_A": {"Rh": [2.67, 2.67, 2.67, 2.67, 2.67, 2.67, 2.67, 2.67, 2.67, 2.67, 2.67, 2.67]}, "guest_Voronoi_volume_A3": 13.5, "largest_move_of_the_host_A": 0.01, "guest_Bader_charge_e": 0.89, "guest_Hirshfeld_moment_muB": 3.57}, "rev-vdW-DF2": {"guest_Hirshfeld_moment_muB": 2.95}, "RPBE+D4": {"guest_Hirshfeld_moment_muB": 2.91}}], "at_the_interface": [{"form": "in place of Rh, 3.7 Å from the plane", "such_places_per_nm2": 3.71, "r²SCAN+rVV10": {"site_without_the_guest": {"neighbours": "12 Rh at a mean 2.67 Å", "Voronoi_volume_A3": 13.4}, "guest_to_neighbours_A": {"Rh": [2.63, 2.63, 2.63, 2.67, 2.67, 2.67, 2.67, 2.67, 2.67, 2.67, 2.67, 2.68]}, "guest_Voronoi_volume_A3": 13.3, "largest_move_of_the_host_A": 0.05, "guest_Bader_charge_e": 0.93, "guest_Hirshfeld_moment_muB": 3.59, "segregation_energy_eV": -0.27}, "rev-vdW-DF2": {"guest_Hirshfeld_moment_muB": 2.96}, "RPBE+D4": {"guest_Hirshfeld_moment_muB": 2.93}}, {"form": "in place of Rh, 3.7 Å from the plane", "such_places_per_nm2": 3.71, "r²SCAN+rVV10": {"site_without_the_guest": {"neighbours": "12 Rh at a mean 2.67 Å", "Voronoi_volume_A3": 13.4}, "guest_to_neighbours_A": {"Rh": [2.62, 2.62, 2.63, 2.67, 2.67, 2.67, 2.67, 2.67, 2.67, 2.67, 2.67, 2.67]}, "guest_Voronoi_volume_A3": 13.3, "largest_move_of_the_host_A": 0.02, "guest_Bader_charge_e": 0.93, "guest_Hirshfeld_moment_muB": 3.58, "segregation_energy_eV": -0.27}}, {"form": "in place of Rh, 3.7 Å from the plane (the tightest site)", "such_places_per_nm2": 3.71, "r²SCAN+rVV10": {"site_without_the_guest": {"neighbours": "12 Rh at a mean 2.67 Å", "Voronoi_volume_A3": 13.4}, "guest_to_neighbours_A": {"Rh": [2.63, 2.63, 2.63, 2.67, 2.67, 2.67, 2.67, 2.67, 2.67, 2.67, 2.67, 2.67]}, "guest_Voronoi_volume_A3": 13.3, "largest_move_of_the_host_A": 0.04, "guest_Bader_charge_e": 0.93, "guest_Hirshfeld_moment_muB": 3.58, "segregation_energy_eV": -0.27}}, {"form": "in place of Rh, 3.7 Å from the plane", "such_places_per_nm2": 1.24, "r²SCAN+rVV10": {"site_without_the_guest": {"neighbours": "12 Rh at a mean 2.67 Å", "Voronoi_volume_A3": 13.4}, "guest_to_neighbours_A": {"Rh": [2.63, 2.63, 2.63, 2.67, 2.67, 2.67, 2.67, 2.67, 2.67, 2.67, 2.67, 2.67]}, "guest_Voronoi_volume_A3": 13.3, "largest_move_of_the_host_A": 0.02, "guest_Bader_charge_e": 0.93, "guest_Hirshfeld_moment_muB": 3.58, "segregation_energy_eV": -0.27}}, {"form": "in place of Rh, 3.7 Å from the plane", "such_places_per_nm2": 3.71, "r²SCAN+rVV10": {"site_without_the_guest": {"neighbours": "12 Rh at a mean 2.67 Å", "Voronoi_volume_A3": 13.4}, "guest_to_neighbours_A": {"Rh": [2.63, 2.63, 2.64, 2.67, 2.67, 2.67, 2.67, 2.67, 2.67, 2.68, 2.68, 2.68]}, "guest_Voronoi_volume_A3": 13.3, "largest_move_of_the_host_A": 0.03, "guest_Bader_charge_e": 0.93, "guest_Hirshfeld_moment_muB": 3.59, "segregation_energy_eV": -0.25}}, {"form": "in place of Rh, 1.6 Å from the plane (the roomiest site)", "such_places_per_nm2": 3.71, "r²SCAN+rVV10": {"site_without_the_guest": {"neighbours": "9 Rh at a mean 2.67 Å and 9 C at a mean 3.74 Å", "Voronoi_volume_A3": 16.2}, "guest_to_neighbours_A": {"Rh": [2.69, 2.69, 2.69, 2.69, 2.69, 2.7, 2.71, 2.72, 2.72], "C": [3.3, 3.39, 3.43, 3.57, 3.6, 3.66, 3.85, 4.01]}, "guest_Voronoi_volume_A3": 16.6, "largest_move_of_the_host_A": 0.04, "guest_Bader_charge_e": 0.85, "guest_Hirshfeld_moment_muB": 4.03, "segregation_energy_eV": -0.25}}], "lowest_form": {"segregation_energy_eV": {"r²SCAN+rVV10": -0.27, "rev-vdW-DF2": -0.21, "RPBE+D4": -0.25}, "agreement": "The methods agree on the sign. In r²SCAN+rVV10, rev-vdW-DF2 and RPBE+D4 the interface binds the guest. They span 0.06 eV, or 22% of the largest."}, "cohesion": {"method": "The cell is parted between its two materials by 13 Å of vacuum, with a dipole correction, and relaxed. The change in the work of separation is the guest's energy on the faces less that in its lowest form at the interface (Rice and Wang's measure), so a positive one strengthens it and a negative one embrittles it. This is ideal brittle parting, with no plasticity, and it matters only as far as the guest gathers there. r²SCAN+rVV10 relaxed 6 of the potential's forms on the faces. The two materials stay joined at the cell's second interface.", "lab_check": "This sort missed its lab check, of the sign of a guest's effect on adhesion. With the guest in the lowest form that counted on either face, r²SCAN (in some cases r²SCAN+rVV10) had the right sign in 12 of 13 cases where it lowers a measured adhesion, and in 6 of 11 where it raises one (3 of 11 before we found values on oxides' faces unsound, and stopped counting them). With the guest kept on the wire's face those were 9 of 13 and 9 of 11. Most of the measurements are loose, and a bare face can be far more reactive than a real one.", "doubts": ["Some of these results are doubtful; see the notes after them."], "with_the_guest_on_the_face_of_the_wire": {"form": "in place of Rh, 0.1 Å beyond the outermost plane of the face of Rh", "r²SCAN+rVV10": {"site_without_the_guest": {"neighbours": "9 Rh at a mean 2.67 Å"}, "guest_to_neighbours_A": {"Rh": [2.69, 2.7, 2.7, 2.7, 2.7, 2.7, 2.75, 2.75, 2.75]}, "largest_move_of_the_host_A": 0.46, "guest_Bader_charge_e": 0.84, "guest_Hirshfeld_moment_muB": 4.1, "change_in_work_function_eV": -0.08, "segregation_energy_eV": -0.31}, "rev-vdW-DF2": {"guest_Hirshfeld_moment_muB": 3.75}, "RPBE+D4": {"guest_Hirshfeld_moment_muB": 3.73}, "change_in_work_of_separation_eV_per_guest": {"r²SCAN+rVV10": -0.03, "rev-vdW-DF2": 0.01, "RPBE+D4": -0.1}, "at_this_coverage": {"r²SCAN+rVV10": {"J_m2": -0.01, "percent_of_the_clean_work": -1.0}}, "agreement": "In RPBE+D4 it lowers the work of separation of the interface. In r²SCAN+rVV10 and rev-vdW-DF2 the value is within 0.05 eV of zero. They span 0.11 eV, or 110% of the largest.", "on_another_form": "In rev-vdW-DF2 the change is that of another of r²SCAN+rVV10's forms there, which lies lower in that method."}, "with_the_guest_on_the_face_of_the_other_material": {"form": "added, 2.0 Å beyond the outermost plane of the face of C", "r²SCAN+rVV10": {"guest_to_neighbours_A": {"C": [2.48, 2.5, 2.5, 2.5, 2.5, 2.5]}, "largest_move_of_the_host_A": 0.46, "guest_Bader_charge_e": 0.64, "guest_Hirshfeld_moment_muB": 5.49, "change_in_work_function_eV": -0.68, "segregation_energy_eV": 3.94}, "rev-vdW-DF2": {"guest_Hirshfeld_moment_muB": 5.25}, "RPBE+D4": {"guest_Hirshfeld_moment_muB": 5.26}, "change_in_work_of_separation_eV_per_guest": {"r²SCAN+rVV10": 4.21, "rev-vdW-DF2": 4.42, "RPBE+D4": 4.13}, "at_this_coverage": {"r²SCAN+rVV10": {"J_m2": 0.84, "percent_of_the_clean_work": 136.9}}, "agreement": "The methods agree on the sign. In r²SCAN+rVV10, rev-vdW-DF2 and RPBE+D4 it raises the work of this parting, which isn't the easiest. They span 0.29 eV, or 7% of the largest."}, "notes_on_the_results": {"doubts": ["The host's moves on the faces count from a stored cell, which moves by up to 0.5 Å with no guest.", "In r²SCAN+rVV10, on the faces, the cell without the guest is magnetic, which may be an artefact.", "In RPBE+D4, on the faces, the program questioned a state or an energy (dispersion_reference_change)."]}}, "structure": {"about": "The lowest form at the interface, relaxed in r²SCAN+rVV10, in Å, from the guest outwards. The interface is normal to z.", "cell": [[9.375, 2.32, 0.0], [-6.696, 6.959, 0.0], [0.0, 0.0, 22.198]], "atoms": "Mn 0.00 0.00 0.00; Rh -0.01 1.53 2.13; Rh -1.34 -0.77 2.13; Rh 1.33 -0.78 2.13; Rh 1.33 -2.31 -0.01; Rh -1.33 2.31 -0.01; Rh -1.34 -2.31 -0.02; Rh 2.67 0.00 -0.01; Rh 1.34 2.31 -0.01; Rh -2.67 0.01 -0.01; Rh 0.00 -1.54 -2.18; Rh 1.34 0.77 -2.18; Rh -1.34 0.78 -2.18; Rh 0.00 -3.08 2.13; Rh -2.68 1.54 2.13; Rh 2.67 1.54 2.15; Rh 2.67 -1.54 -2.18; Rh -2.67 -1.54 -2.18; Rh 0.00 3.08 -2.18; Rh 2.68 -3.09 2.13; Rh -1.35 3.86 2.13; Rh -4.02 -0.77 2.14; Rh 1.34 3.87 2.14; Rh -2.67 -3.10 2.13; Rh 4.01 -2.31 -0.01; Rh 4.03 -0.77 2.14; Rh -4.01 2.31 -0.02; Rh 4.02 0.77 -2.18; Rh -1.34 -3.87 -2.18; Rh 1.34 -3.87 -2.18; Rh -2.68 3.10 -2.18; Rh 2.68 3.10 -2.18; Rh 1.33 -0.77 -4.38; Rh -1.34 -0.77 -4.37; Rh -4.02 0.77 -2.18; Rh 0.00 1.54 -4.38; C 0.71 -0.37 5.25; C 0.37 0.99 5.23; Rh 0.00 -3.10 -4.38; Rh -5.37 0.00 -0.01; Rh 5.37 0.00 -0.01; Rh -2.68 1.55 -4.38; Rh 2.68 1.55 -4.39; C -0.30 -1.33 5.32; C -0.97 1.37 5.36; C -1.64 -0.95 5.34; C 2.05 -0.76 5.24; C 1.37 1.95 5.16; C -1.97 0.41 5.37; Rh -5.36 1.56 2.13; C 0.04 -2.69 5.34; C 2.72 1.57 5.10; Rh 5.36 -1.55 -2.18; Rh -2.68 -3.09 -4.37; Rh -4.01 -0.78 -4.38; Rh 2.68 -3.09 -4.38; Rh 1.34 3.87 -4.38; Rh -1.34 3.86 -4.38; Rh 4.02 -0.78 -4.38; C 3.05 0.21 5.17; C -1.30 2.73 5.42; C 2.38 -2.11 5.37; C -2.64 -1.91 5.33; C 1.04 3.31 5.23; C 1.38 -3.07 5.38; C -3.31 0.79 5.36; C -0.30 3.69 5.35; C -0.97 -3.65 5.32; Rh 0.00 0.00 -6.57; C -2.31 -3.27 5.33; C -3.98 -1.53 5.25; C -4.31 -0.17 5.24; C -2.64 3.11 5.47; C 4.39 -0.18 5.24; C -3.64 2.15 5.42; C 3.72 -2.49 5.43; Rh 6.69 -2.33 -0.01; Rh -6.70 2.33 -0.02; Rh -5.36 1.55 -4.38; Rh -1.34 -2.32 -6.57; Rh 1.34 2.32 -6.58; Rh -2.68 0.00 -6.57; Rh 2.68 0.00 -6.58; Rh 1.35 -2.32 -6.58; Rh -1.34 2.32 -6.58; C 4.72 -1.53 5.37; C -5.65 0.22 5.16; C -4.98 2.53 5.36; Rh -4.01 2.32 -6.57; Rh 4.02 -2.32 -6.58; C -5.99 1.57 5.24; C 6.06 -1.91 5.37; C 1.67 0.57 8.28; Rh 5.36 0.00 -6.57; Rh -5.36 0.00 -6.57; C 0.67 -0.39 8.53; C 1.33 1.93 8.28; C -0.66 0.00 8.72; C 3.02 0.19 8.28; C 0.00 2.32 8.53; Rh 1.33 0.77 -8.73; Rh -0.01 -1.55 -8.73; C -0.99 1.35 8.73; Rh -1.35 0.76 -8.75; C 1.01 -1.73 8.74; C 2.34 2.91 8.28; C -1.67 -0.95 8.99; C -7.33 1.95 5.24; C 3.35 -1.16 8.53; Rh -2.67 -1.55 -8.73; C -3.03 -0.58 8.74; C 2.34 -2.11 8.72; Rh -0.01 3.10 -8.74; Rh 2.68 -1.56 -8.74; C 4.02 1.16 8.28; C -3.36 0.77 8.72; C 0.01 -2.72 8.99; C -1.34 -2.32 9.04; C -2.34 1.72 8.98; C -0.32 3.66 8.72; C -4.02 -1.54 8.53; C 0.33 -4.07 8.72; Rh -1.34 -3.86 -8.73; Rh 2.68 3.11 -8.73; Rh -4.01 0.78 -8.74; Rh 4.03 0.77 -8.73; Rh 1.33 -3.86 -8.75; Rh -2.68 3.09 -8.75; Rh -6.70 2.32 -6.57; Rh 6.69 -2.33 -6.57; C -4.69 1.16 8.53; C -2.36 -3.30 8.99; C -2.68 3.09 9.01; C 2.67 -3.47 8.98; C 4.68 -1.53 8.73; C -5.69 0.20 8.28; C -5.03 2.50 8.73; Rh 5.37 -1.54 -8.75; C 5.68 -0.57 8.72; C 5.04 -2.89 8.98; Rh 1.34 -0.75 -10.88; Rh 0.02 1.55 -10.88; Rh -1.36 -0.77 -10.95; Rh 2.68 1.55 -10.85; Rh 0.02 -3.08 -10.95; Rh -2.66 1.54 -10.95; C -7.37 1.93 8.53; Rh 4.00 -0.76 -10.88; Rh 1.36 3.86 -10.88; Rh -4.03 -0.79 -10.88; C 7.37 -2.34 8.74; Rh -2.67 -3.12 -10.95; Rh 2.67 -3.11 -10.95; Rh -1.35 3.88 -10.95; Rh -5.36 1.53 -10.88"}, "notes_on_the_results": {"doubts": ["In RPBE+D4, at the interface, the program questioned a state or an energy (dispersion_reference_change)."]}, "run_times": ["r²SCAN+rVV10 stresses of the perfect crystal, for its lattice, in the DFT code (1 atoms): 10 s on 16 vCPUs (AMD EPYC).", "relaxations with the learned potential PET-OMAT, which propose the guest's sites, 3 runs (108 to 155 atoms): 51 to 137 s each on 16 vCPUs (AMD EPYC, Intel Xeon).", "r²SCAN+rVV10 relaxation, 5 runs (108 to 155 atoms): 165 to 1,578 s each on 8 vCPUs (AMD EPYC, AMD EPYC 9755).", "r²SCAN+rVV10 single point, with a search for lower electronic states, in the DFT code, 3 runs (108 to 155 atoms): 320 to 2,760 s each on 16 vCPUs (AMD EPYC, Intel Xeon).", "rev-vdW-DF2 stresses of the perfect crystal, for its lattice, in the DFT code (1 atoms): 8 s on 16 vCPUs (AMD EPYC).", "rev-vdW-DF2 single point, with a search for lower electronic states, in the DFT code, 2 runs (108 atoms): 207 to 223 s each on 16 vCPUs (AMD EPYC).", "RPBE+D4 stresses of the perfect crystal, for its lattice, in the DFT code (1 atoms): 10 s on 16 vCPUs (AMD EPYC).", "RPBE+D4 single point, with a search for lower electronic states, in the DFT code, 2 runs (108 atoms): 273 to 329 s each on 16 vCPUs (Intel Xeon).", "r²SCAN+rVV10 relaxation, 10 runs (155 atoms): 697 to 1,955 s each on 16 vCPUs (AMD EPYC, Intel Xeon).", "r²SCAN+rVV10 single point, with a search for lower electronic states, in the DFT code, 10 runs (155 to 156 atoms): 36 to 130 s each on one H100.", "rev-vdW-DF2 single point, with a search for lower electronic states, in the DFT code, 6 runs (155 to 156 atoms): 21 to 38 s each on one H100.", "RPBE+D4 single point, with a search for lower electronic states, in the DFT code, 6 runs (155 to 156 atoms): 22 to 31 s each on one H100.", "r²SCAN+rVV10 relaxation, 12 runs (155 to 156 atoms): 30 to 72 s each on one H100."]}